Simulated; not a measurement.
{"layers_of": "NiCp", "formula": "NiC5H5", "series": "Only the coverage changes.", "abbreviations": {"Cp": "cyclopentadienyl, C5H5"}, "face": "δ-Ni₂Si(100)", "about": "Part of a network of reactions for the thermal atomic layer deposition of Ni2Si on itself. The slab was cut from the crystal at rev-vdW-DF2's lattice (a = 5.016, b = 3.715, c = 7.040 Å), and is 6.9 Å thick, with its lowest 44% of atoms held and Ni outermost. In rev-vdW-DF2 it had the lowest surface energy, by only 1 to 3%, of 57 endings of 9 low-index faces that aren't polar, each in its smallest cell, at chemical potentials midway between those of the film's equilibria with its two neighbouring solids. In rev-vdW-DF2's tests of this slab with Cl, CO and an adatom, a finer k-mesh than the energies' moved an energy of adsorption by up to 0.007 eV (0.5%), a wider cell (where the site was the same) by 0.009 eV (0.7%), and more held layers by 0.07 eV (5.0%), where the percentages are of those energies' mean size. The film is taken to be this form of the crystal, though it may grow in another, or be amorphous.", "method": "Plane-wave PAW DFT in our DFT code. rev-vdW-DF2 made the structures and vibrations, from starts that learned potentials proposed, and r²SCAN+rVV10, optB88-vdW and RPBE are single points on those structures. optB88-vdW is close kin to rev-vdW-DF2, so their agreement shows little. RPBE has no dispersion, so it binds large fragments too weakly, to the slab and to each other. A star marks what is adsorbed. Energies are electronic, with no zero-point energy unless they say so. PET-MAD ran with D3 dispersion. The slab is Ni48Si24, with its lowest 32 atoms held, in a cell of 1.05 nm² by 25 Å, with a dipole correction. Its k-mesh is 2×2 shifted for structures and 3×3 for energies, which are extrapolated from a Gaussian smearing of 0.2 eV. Each energy had a search for lower electronic states. rev-vdW-DF2's also tested for a magnet, and the other methods have spin only where it found one. Each layer is the lowest that was found with every copy whole and touching the slab, and with no atom of the slab over about 1.8 Å from its site. It has to repeat with the cell, so an order that doesn't fit is missed. Copies may not come within bonding distance, of about 1.25 single bonds, except by metal, Si or B atoms, or as bare P. Nothing here tests a layer against breaking up, or against a compound of the film. The cell holds only a few copies, and some counts can't pack evenly in it. So where the binding jumps, and by how much, depends on the cell as well as on the ligand. ", "known_errors": ["Against 9 binding energies of H, O and small molecules on Ru, Rh and Ir, derived from measurements, the mean absolute error was 0.33 eV (29% of the mean size) in rev-vdW-DF2, 0.49 (43%) in r²SCAN+rVV10, 0.33 (29%) in optB88-vdW and 0.29 (25%) in RPBE. In rev-vdW-DF2, all of them were too strong. RPBE's error is mostly that of NH₃ and two alkanes, which it binds too weakly or not at all. In rev-vdW-DF2, 7 differences between them of over 0.2 eV (0.61 on average) were 25% off, and 100% had the right sign. So rev-vdW-DF2 missed our pass mark (0.2 eV and 25%, with differences under 50% off and 85% right in sign). Trends between faces are barely tested. No measured case had a halogen, a precursor or a large ligand, or was on Mo or a compound.", "Against the 7 densest layers seen in vacuum on Ru and Rh, the mean absolute error was 0.10 of a layer (17% of the mean size) in rev-vdW-DF2, 0.14 (23%) in r²SCAN+rVV10, 0.10 (17%) in optB88-vdW and 0.08 (14%) in RPBE. Ours end where one more molecule binds by under 30 kT, partly at assumed temperatures, and Cl's and Br's were 56% and 31% too dense in rev-vdW-DF2, though slow sticking may limit the measured ones. Against 2 measured falls of binding with coverage on Ru, the mean absolute error was 0.18 eV (41% of the mean size) in rev-vdW-DF2, 0.15 (34%) in r²SCAN+rVV10, 0.18 (40%) in optB88-vdW and 0.07 (16%) in RPBE. So rev-vdW-DF2 met our pass mark (20% in the layers, and 0.2 eV and 50% in the falls). No measured case was of a large ligand, or on Mo or a compound.", "For 42 random fragments and faces, a search twice as long from another seed differed by 0.010 eV a copy on average over 216 counts (4% of their mean change with coverage), and 0.24 at worst, where no atom of the slab had moved by over 0.8 Å. Where one had, it was 0.037 eV a copy on average over 69 counts (11% of their mean change with coverage), and 0.23 at worst.", "In 54 random cases with no spin in the narrower cells, VASP's r²SCAN+rVV10 gave the changes in a copy's mean energy with coverage within 0.011 eV of this program's on average (2.4% of their mean size), and 0.05 eV at worst."], "search": "At each count the learned potential PET-MAD began 64 to 96 relaxations, of ordered and random arrangements and of changes to the lowest. Another learned potential also ranked the lowest, with short anneals. DFT relaxed up to 5 of each count, and a lower one may exist.", "reaction": "Ni(solid) + 5 CH4(g) → Ni(Cp)* + 7.5 H2(g)", "how_to_read": "A further copy's energy is the mean for those added since the row before. Structures have z from the clean slab's highest atom, and leave out H. Distances between copies leave out H.", "clean_face_in_rev-vdW-DF2": {"sides_Å": [[10.24, 0.0], [-0.55, 10.22]], "repeats_of_its_smallest_cell": 4, "work_function_eV": 4.95, "highest_atoms_Å": "Ni 7.19 0.84 -2.36; Ni 4.50 3.40 -2.36; Ni 9.34 8.51 -2.36; Ni 1.80 5.95 -2.36; Ni 5.19 6.83 -1.86; Ni 2.49 9.38 -1.86; Ni 7.89 4.27 -1.86; Ni 0.35 1.72 -1.85; Ni 6.86 8.59 -1.33; Ni 4.71 0.92 -1.33; Ni 9.55 6.03 -1.33; Ni 2.01 3.48 -1.33; Si 8.38 10.20 -0.63; Si 6.24 2.53 -0.63; Si 0.85 7.64 -0.63; Si 3.54 5.09 -0.63; Si 4.67 8.98 -0.65; Si 2.52 1.31 -0.65; Si 7.36 6.42 -0.64; Si -0.17 3.87 -0.65; Ni 3.08 7.30 -0.69; Ni 0.39 9.86 -0.69; Ni 5.78 4.75 -0.69; Ni 8.47 2.20 -0.69; Ni 6.74 0.36 0.00; Ni 4.04 2.91 0.00; Ni 8.88 8.02 0.00; Ni 1.34 5.47 0.00"}, "layers": [{"copies": 1, "per_nm²": 1.0, "each_further_copy_eV": {"rev-vdW-DF2": 4.21, "r²SCAN+rVV10": 4.84, "optB88-vdW": 4.25, "RPBE": 5.76, "range": "1.55 eV, 33% of their mean size (0.63 eV without RPBE)", "signs": "agree"}, "in_rev-vdW-DF2": {"copies_by_their_bonds": {"C to 1 Ni (×3); Ni to 4 Ni and 2 Si": 1}, "bonds_to_the_slab_Å": {"C–Ni": "2.06 to 2.19", "Ni–Ni": "2.42 to 2.70", "Ni–Si": "2.28 to 2.29"}, "mean_bader_charge_e": -0.31, "work_function_eV": 4.42, "largest_move_of_a_slab_atom_Å": 0.26, "structure_Å": "Ni -2.01 4.64 0.43; C -0.76 5.04 2.13; C -1.97 5.78 2.20; C -1.63 7.21 2.07; C -0.23 7.32 1.93; C 0.36 5.97 1.89"}}, {"copies": 2, "per_nm²": 1.9, "each_further_copy_eV": {"rev-vdW-DF2": 4.26, "r²SCAN+rVV10": 4.87, "optB88-vdW": 4.34, "RPBE": 5.92, "range": "1.66 eV, 34% of their mean size (0.61 eV without RPBE)", "signs": "agree"}, "mean_of_all_copies_eV": {"rev-vdW-DF2": 4.23, "r²SCAN+rVV10": 4.86, "optB88-vdW": 4.3, "RPBE": 5.84}, "in_rev-vdW-DF2": {"copies_by_their_bonds": {"C to 1 Ni (×3); Ni to 4 Ni and 2 Si": 2}, "bonds_to_the_slab_Å": {"C–Ni": "2.06 to 2.20", "Ni–Ni": "2.44 to 2.74", "Ni–Si": "2.28 to 2.29"}, "to_the_nearest_other_copy_Å": "4.28", "mean_bader_charge_e": -0.37, "work_function_eV": 4.12, "largest_move_of_a_slab_atom_Å": 0.2, "structure_Å": "Ni 8.32 4.74 0.43; C 10.65 6.01 1.93; C 9.53 5.08 2.16; C 8.32 5.81 2.24; C 8.64 7.24 2.11; C 10.04 7.36 1.96; Ni 3.48 -0.38 0.43; C 4.64 2.01 1.93; C 6.01 1.48 1.96; C 5.97 0.07 2.11; C 4.55 -0.33 2.24; C 3.76 0.84 2.16"}}, {"copies": 3, "per_nm²": 2.9, "each_further_copy_eV": {"rev-vdW-DF2": 5.88, "r²SCAN+rVV10": 6.5, "optB88-vdW": 5.85, "RPBE": 7.59, "range": "1.74 eV, 27% of their mean size (0.65 eV without RPBE)", "signs": "agree"}, "mean_of_all_copies_eV": {"rev-vdW-DF2": 4.78, "r²SCAN+rVV10": 5.41, "optB88-vdW": 4.82, "RPBE": 6.42}, "in_rev-vdW-DF2": {"copies_by_their_bonds": {"C to 1 Ni (×2); Ni to 4 Ni and 2 Si": 1, "C to 1 Ni (×3); Ni to 4 Ni and 2 Si": 1, "C to 1 Ni; Ni to 4 Ni and 1 Si": 1}, "bonds_to_the_slab_Å": {"C–Ni": "2.08 to 2.25", "Ni–Ni": "2.45 to 2.77", "Ni–Si": "2.20 to 2.33"}, "to_the_nearest_other_copy_Å": "3.23 to 3.30", "mean_bader_charge_e": -0.33, "work_function_eV": 4.08, "largest_move_of_a_slab_atom_Å": 0.46, "structure_Å": "Ni 5.48 7.25 0.45; C 5.05 8.32 2.16; C 4.84 9.73 1.77; C 5.93 10.49 2.29; C 6.77 9.59 3.02; C 6.24 8.31 2.96; Ni 0.84 2.22 0.48; C 2.13 4.56 1.87; C 1.22 3.45 2.16; C 1.97 2.25 2.25; C 3.40 2.59 2.08; C 3.49 3.98 1.88; Ni 1.08 7.90 1.10; C 1.29 8.97 2.96; C 1.32 7.57 3.20; C 0.09 7.01 2.73; C -0.72 8.08 2.21; C 0.04 9.29 2.36"}}, {"copies": 4, "per_nm²": 3.8, "each_further_copy_eV": {"rev-vdW-DF2": 5.55, "r²SCAN+rVV10": 6.02, "optB88-vdW": 5.56, "RPBE": 7.84, "range": "2.29 eV, 37% of their mean size (0.47 eV without RPBE)", "signs": "agree"}, "mean_of_all_copies_eV": {"rev-vdW-DF2": 4.98, "r²SCAN+rVV10": 5.56, "optB88-vdW": 5.0, "RPBE": 6.78}, "in_rev-vdW-DF2": {"copies_by_their_bonds": {"C to 1 Ni (×3); Ni to 4 Ni and 2 Si": 1, "C to 1 Ni; Ni to 3 Ni and 1 Si": 1, "Ni to 3 Ni and 2 Si": 1, "C to 1 Ni; Ni to 2 Ni and 2 Si": 1}, "bonds_to_the_slab_Å": {"C–Ni": "2.03 to 2.24", "Ni–Ni": "2.51 to 2.77", "Ni–Si": "2.24 to 2.54"}, "to_the_nearest_other_copy_Å": "2.61 to 3.19", "contacts_of_bonding_length_between_copies": {"Ni–Ni": 1}, "mean_bader_charge_e": -0.24, "work_function_eV": 3.87, "largest_move_of_a_slab_atom_Å": 0.41, "structure_Å": "Ni 0.83 2.21 0.54; C 1.32 4.94 2.08; C 1.01 3.52 2.29; C 2.20 2.79 2.15; C 3.30 3.69 1.82; C 2.70 5.04 1.81; Ni 8.96 10.48 1.31; C 9.16 8.53 2.27; C 10.29 9.38 2.52; C 9.85 10.52 3.25; C 8.44 10.39 3.45; C 8.02 9.17 2.87; Ni 7.97 4.73 0.70; C 8.00 3.61 2.60; C 6.67 3.61 2.12; C 6.22 4.96 2.01; C 7.29 5.80 2.46; C 8.38 4.97 2.83; Ni 3.96 -0.34 0.73; C 5.28 -1.50 2.03; C 3.98 -1.55 2.61; C 3.63 -0.22 3.00; C 4.67 0.65 2.62; C 5.71 -0.12 2.01"}}], "denser_layers": "With 5 copies PET-MAD's relaxations left no such layer: a copy rose out of contact with the slab (32 starts). DFT didn't try that count. So the last row is where the search ended, and a real layer may saturate before or after it.", "unevenness": "In rev-vdW-DF2 these counts lie above patches of a thinner and a denser layer: 3 (0.17 eV a cell). Either the copies gather into islands, or the cell or the search missed a lower arrangement.", "whether_the_methods_agree_on_further_copies": {"margin_eV": 0.05, "on_each_member's_sign": {"agree": 4, "disagree": 0}, "on_each_pair's_order": {"agree": 4, "disagree": 1, "too_close_to_tell": 1}}, "run_times": ["a search for a fragment's layers with the learned potential PET-MAD (138 atoms): 2,352 s on 16 vCPUs (Intel Xeon).", "anneals by molecular dynamics, and relaxations with a learned potential, and not DFT, 4 runs (83 to 116 atoms): 81 to 153 s each on one shared H100.", "relaxations with a learned potential, and not DFT, 4 runs (83 to 116 atoms): 2 to 3 s each on one shared H100.", "rev-vdW-DF2 relaxation of a slab in our DFT code, 19 runs (72 to 116 atoms): 23 to 497 s each on 16 vCPUs (AMD EPYC).", "rev-vdW-DF2 single point on a slab in our DFT code, with a search for lower electronic states, 6 runs (72 to 116 atoms): 17 to 296 s each on 16 vCPUs (AMD EPYC).", "r²SCAN+rVV10 single point on a slab in our DFT code, with a search for lower electronic states, 5 runs (72 to 116 atoms): 100 to 213 s each on 16 vCPUs (AMD EPYC).", "optB88-vdW single point on a slab in our DFT code, with a search for lower electronic states, 5 runs (72 to 116 atoms): 37 to 47 s each on 16 vCPUs (AMD EPYC).", "RPBE single point on a slab in our DFT code, with a search for lower electronic states, 5 runs (72 to 116 atoms): 29 to 69 s each on 16 vCPUs (AMD EPYC)."]}